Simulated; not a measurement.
{"formula": "CuNi3O4", "space_group": "Cmmm", "property": "orbital make-up of the electronic states", "method": {"name": "r²SCAN+U (U = 3 eV on Cu and 2.4 eV on Ni), with Löwdin's projections of the states", "program": "our DFT code", "known_error": "In our tests on eleven compounds of Cr to Ni, VASP's U, which acts on other orbitals than our DFT code's, gave the d states 1 to 9 points more of the valence edge, in one made the lowest empty state another band's, and moved the d states' centre up by up to 0.4 eV and the anion's p down by up to 0.6 in the five where those were compared, while another choice of orbitals often changes a share by 10 to 60% of itself."}, "notes": ["Our DFT code projects the states on free atoms' orbitals, made orthogonal by Löwdin's method, and our own script averages over energy, so counts and shares are approximate.", "A shell's centre is the mean energy of the middle 80% of its filled states, over all its element's atoms, and its marks are the means around their 10% and 90% points. Its count includes its share of the bonds, so a formally empty shell has one too.", "What a shell has below the lowest energy that is counted, as in the 2s bands of N, O and F, is left out, so its count can be short.", "Energies are from the valence-band top, and states are counted down to −12 eV. A shell may have gaps between its marks, so its centre is a mean and needn't be a level. Weight in a distant band can pull a mark far out, and the centre too.", "The U lowers the filled states of the shell that it acts on and raises the empty ones, so these figures depend on its size.", "The shares of the highest filled and the lowest empty state are means over any states that are degenerate with them. Those within 0.3 eV can differ, since a flatter band nearby can outweigh that state.", "The rest of the states lies in shells that aren't named, such as most elements' outer s, or in no orbital, as between the atoms. Most metals' empty p shells aren't projected on, so their neighbours' counts and shares take in part of that weight.", "The remaining notes are on the crystal's structure and ground state.", "In our tests on ten oxides and oxychlorides of divalent Cu, the gap in r²SCAN with a U missed measured ones by 0.4 eV on average, and was from 1.0 too narrow to 0.4 too wide.", "r²SCAN+U can choose the wrong magnetic order, or give one to a crystal that really has none.", "Where Cu is beyond divalent, the gap and the moments can be false: r²SCAN with a U gave both to LaCuO₃, whose films are paramagnetic metals (Wang et al., arXiv:2504.07369, 2025)."], "caution": "The crystal's structure or ground state is in some doubt; see the notes after the results.", "values": {"filled_shells": {"Cu 3d": {"electrons_per_atom": 9.3, "centre_eV": -4.21, "lower_mark_eV": -6.6, "upper_mark_eV": -2.2}, "Ni 3d": {"electrons_per_atom": 8.2, "centre_eV": -3.58, "lower_mark_eV": -6.2, "upper_mark_eV": -1.8}, "O 2p": {"electrons_per_atom": 5.2, "centre_eV": -4.11, "lower_mark_eV": -6.9, "upper_mark_eV": -1.5}}, "shares_within_0.3_eV_of_the_valence_band_top_percent": {"O 2p": 62, "Ni 3d": 20, "Cu 3d": 15, "the rest": 3}, "shares_within_0.3_eV_of_the_conduction_band_bottom_percent": {"Cu 3d": 63, "O 2p": 30, "Ni 3d": 2, "the rest": 5}, "shares_of_the_highest_filled_state_percent": {"O 2p": 63, "Ni 3d": 19, "Cu 3d": 14, "the rest": 4}, "shares_of_the_lowest_empty_state_percent": {"Cu 3d": 60, "O 2p": 28, "Ni 3d": 4, "the rest": 8}}, "structure": {"cell": {"a": 5.833, "b": 8.761, "c": 2.904}, "sites": [["Cu", "2a", 0, 0, 0], ["Ni", "2b", 0.5, 0, 0], ["Ni", "4f", 0.25, 0.25, 0.5], ["O", "4h", 0.2368, 0, 0.5], ["O", "4i", 0, 0.2706, 0]], "relaxed_in": "r²SCAN+U (U = 3 eV on Cu and 2.4 eV on Ni)", "starting_structure": "a calculated one from the Materials Project"}, "ground_state": {"method": "r²SCAN+U", "program": "our DFT code", "energy_above_hull_meV_per_atom": 35, "magnetic_order": "antiferromagnetic", "kind_of_order_is_decided_in_this_method": false}, "notes_on_the_results": {"notes": ["The remaining notes are on the crystal's structure and ground state.", "Another structure of this formula, one from the Materials Project in space group C2/m, lies 18 meV per atom below the crystal.", "The magnetic order is undecided, since the lowest states are too close to rank with confidence.", "The electrons with a U may settle in several states, and this is the lowest that a search found in this cell."]}, "run_times": {"this_property": ["Our DFT code, r²SCAN+U single point with density of states (16 atoms, 294 k-points, 2,028-point k-mesh for the density of states, spin-polarised): 2.2 min on 16 vCPUs (AMD EPYC)."]}}